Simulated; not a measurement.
{"formula": "Mg10Si3O14(OH)4", "space_group": "Pnnm", "property": "relaxed structure and ground state", "method": {"name": "MS2", "program": "VASP 6.6.1", "in_general": "The crystal is relaxed with density functional theory in VASP, a plane-wave PAW code, using MS2, a meta-GGA functional, with spin. DFT starts from a learned potential's guess (PET-MAD or PET-OMat) where that lies near the starting structure, and from the starting structure too where the guess goes far. A few collinear magnetic orders are tried wherever a moment survives, and the relaxation keeps the starting symmetry unless such an order lowers it. All this is at 0 K, for perfectly ordered crystals, without zero-point energy, spin–orbit coupling, a Hubbard U or long-range dispersion forces. VASP gives the energies, forces and stresses, and our own optimiser moves the atoms and the cell, with the stress corrected for the finite cutoff. In our tests, runs on one structure settled in states up to 0.17 eV per atom apart, and volumes were up to 8% too small."}, "values": {"volume_Å3_per_atom": 8.85, "density_g_per_cm3": 3.32, "formation_energy_eV_per_atom": -2.549, "band_gap_eV": 5.72, "least_direct_gap_eV": 5.72, "magnetic_order": "none"}, "structure": {"cell": {"a": 5.094, "b": 13.961, "c": 8.708}, "sites": [["Mg", "4e", 0, 0, 0.3417], ["Mg", "4f", 0, 0.5, 0.3215], ["Mg", "4g", 0.3297, 0.1738, 0], ["Mg", "8h", 0.1585, 0.8235, 0.1759], ["H", "8h", 0.0771, 0.1918, 0.398], ["Si", "2a", 0, 0, 0], ["Si", "4g", 0.0141, 0.3767, 0], ["O", "4g", 0.0058, 0.2586, 0], ["O", "4g", 0.2928, 0.5848, 0], ["O", "4g", 0.3043, 0.9212, 0], ["O", "8h", 0.0169, 0.2478, 0.3413], ["O", "8h", 0.1446, 0.0735, 0.1454], ["O", "8h", 0.1685, 0.4134, 0.157]], "relaxed_in": "MS2", "starting_structure": "a published one from the Crystallography Open Database, whose coordinates are uncertain", "before_relaxation": {"space_group": "Pnn2", "cell": {"a": 5.109, "b": 14.024, "c": 8.733}, "sites": [["Mg", "2a", 0, 0, 0], ["Mg", "2a", 0, 0, 0.317], ["Mg", "2b", 0, 0.5, 0.3339], ["Mg", "2b", 0, 0.5, 0.9755], ["Mg", "4c", 0.1539, 0.176, 0.8383], ["Mg", "4c", 0.1642, 0.1775, 0.4873], ["Mg", "4c", 0.1721, 0.3269, 0.1572], ["H", "4c", 0.1, 0.8, 0.0625], ["H", "4c", 0.18, 0.73, 0.2125], ["Si", "2a", 0, 0, 0.6548], ["Si", "4c", 0.0141, 0.6234, 0.6574], ["O", "4c", 0.0048, 0.7402, 0.6555], ["O", "4c", 0.012, 0.7552, 0.0005], ["O", "4c", 0.022, 0.7505, 0.3174], ["O", "4c", 0.144, 0.924, 0.5094], ["O", "4c", 0.147, 0.9298, 0.8006], ["O", "4c", 0.153, 0.5855, 0.5026], ["O", "4c", 0.185, 0.5889, 0.8146], ["O", "4c", 0.1931, 0.5783, 0.1575], ["O", "4c", 0.2088, 0.9153, 0.1689]]}}, "measured": ["Measured at an unlisted temperature: a = 5.089 Å, b = 13.968 Å and c = 8.696 Å (Pacalo and Parise, American Mineralogist 77, 681, 1992; COD 9001445). That crystal was made under high pressure. The relaxed volume is 0.2% larger. In the measured cell, the relaxed fractional coordinates put every atom within 0.10 Å of its measured place.", "The calculation began from the structure of COD 9007379 (Koch-Müller et al., Physics and Chemistry of Minerals, 2005)."], "notes_on_the_results": {"notes": ["Relaxed Mg₁₀Si₃O₁₄(OH)₄: space group Pnnm, 70 atoms in the primitive cell, 8.85 Å³ per atom, 3.32 g/cm³", "The crystal began in space group Pnn2 with 70 atoms in the primitive cell, and ended within 0.03 Å of this higher symmetry.", "Neighbours: Mg1, Mg2 and Mg3 have 6 O at 2.00 to 2.29 Å [MgO₆ octahedron, uneven bonds, angles 73 to 100°]. Mg4 has 6 O at 1.97 to 2.18 Å [MgO₆ octahedron, uneven bonds, angles 75 to 100°]. H has 1 O at 0.97 Å, and faces 1 O at 1.86 Å (O–H···O 177°). Si1 has 6 O (4 at 1.79 and 2 at 1.90 Å) [SiO₆ octahedron]. Si2 has 4 O (2 at 1.65 and 2 at 1.66 Å) [SiO₄ tetrahedron]. O1 and O6 have 1 Si at 1.65 to 1.66 Å and 3 Mg at 2.03 to 2.11 Å. O2 has 1 Si at 1.65 Å and 2 Mg at 2.10 Å. O3 has 1 Si at 1.90 Å and 5 Mg (2 at 2.15, 2 at 2.18 and 1 at 2.29 Å). O4 has 1 H at 0.97 Å and 3 Mg (2 at 1.97 and 1 at 2.00 Å). O5 has 1 Si at 1.79 Å and 4 Mg (1 at 2.10, 1 at 2.11 and 2 at 2.13 Å). The shortest Mg–Mg distance is 2.76 Å, Mg–Si 2.95 Å and Si–Si 3.45 Å.", "DFT ends in this structure both from the starting structure and from a learned potential's guess.", "Formation energy: −2.549 eV per atom, from hcp Mg (space group P6_3/mmc), H₂ molecules, Si (space group Fd-3m) and O₂ molecules.", "Magnetism: no moments survive from a start with parallel spins.", "Band gap (MS2): 5.72 eV, direct, at Γ."]}, "run_times": {"this_calculation": ["The learned potential PET-MAD, first guess at the structure, which DFT may not use (70 atoms): 20 s on 4 vCPUs (AMD EPYC).", "VASP, MS2 single point, 2 runs (70 atoms, 12 k-points, spin-polarised, light settings): 10 to 11 min each on 16 vCPUs (AMD EPYC).", "The learned potential PET-OMat, finite-difference Hessian to precondition DFT's relaxation, 3 runs (70 atoms): 19 to 33 s each on 4 vCPUs, summing to 85 s.", "VASP, MS2 relaxation, 3 runs (70 atoms): from 18 min (36 k-points, 3 steps) to 48 min (6 k-points, 17 steps) on 16 vCPUs, summing to 1.8 h.", "VASP, MS2 single point with band energies (70 atoms, 16 k-points, bands at 51 k-points): 34 min on 16 vCPUs (Intel Xeon).", "Together these used 43 vCPU-hours."]}}